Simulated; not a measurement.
{"formula": "LiIn2S3Br", "space_group": "R-3m", "property": "spin–orbit splittings at the band edges", "method": {"name": "r²SCAN with spin–orbit coupling", "program": "dft", "known_error": "In our tests on 11 semiconductors with no atom heavier than tellurium, r²SCAN's split-off energies were typically 5% under the measured ones (in Carrier and Wei, arXiv:cond-mat/0403409), while its gaps are usually too narrow, and its spin splittings have had only one test against measurement (Sakano et al., arXiv:1205.3005)."}, "notes": ["The bands, and so the gap, were made self-consistent with spin–orbit coupling, with no atom moved.", "The crystal has an inversion, which with time reversal keeps every level twofold, so no band's spins are split.", "The remaining notes are on the crystal's structure and ground state.", "The gap in r²SCAN is typically 20 to 30% too narrow, by our tests."], "values": {"r²SCAN_gap_without_the_coupling_eV": 2.2, "r²SCAN_gap_with_the_coupling_eV": 2.2, "valence_top_at": "Γ", "conduction_bottom_at": "Γ", "valence_spin_splitting_meV": 0, "valence_spin_splitting_coefficient_α_eV_Å": 0, "conduction_spin_splitting_meV": 0, "conduction_spin_splitting_coefficient_α_eV_Å": 0}, "structure": {"cell": {"a": 7.755, "c": 18.622}, "sites": [["Li", "6c", 0, 0, 0.4032], ["In", "3a", 0, 0, 0], ["In", "9d", 0.5, 0, 0.5], ["S", "18h", 0.1527, 0.8473, 0.0904], ["Br", "6c", 0, 0, 0.2638]], "relaxed_in": "r²SCAN", "starting_structure": "a calculated one, made by putting other elements into a structure from the Materials Project or the Crystallography Open Database and relaxing it with the learned potential PET-OMat"}, "ground_state": {"method": "r²SCAN", "program": "dft", "energy_above_hull_meV_per_atom": 32, "magnetic_order": "none"}, "notes_on_the_results": {"notes": ["Without the coupling, neither edge is a threefold level that lies clear of the other bands, so no split-off energy is given."]}, "run_times": {"this_property": ["r²SCAN+SOC single point with band energies (14 atoms, 3×3×3 k-mesh, with a search for the band edges over many further k-points): 14 s on 16 vCPUs (Intel Xeon)."]}}